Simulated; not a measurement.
{"formula": "Ti3Rh6Al", "space_group": "P2_1/m", "property": "relaxed structure and formation energy", "method": {"name": "r²SCAN", "program": "dft", "known_error": "On alloys and other crystals with few anions or none in our tests, it missed measured formation enthalpies by 0.05 eV per atom and volumes by 1.5% on average. Its competing phases and elements may have used any of our builds. Put on one zero, their energies agreed within 0.13 meV per atom in nine of ten, but about one magnetic run in fifty ended in another state."}, "notes": ["A learned potential took the relaxation's first steps, and DFT finished it. No distortion of lower symmetry was looked for, except any that an order of spins or orbitals brings, so the crystal may be unstable against one.", "The hull is built from a list of measured and predicted phases of these elements, in the same method. Most of those were relaxed by a learned potential and then loosely by DFT, which in a few left the potential's cell as it was.", "In our tests the cohesive energies of 22 transition metals missed by 0.4 eV per atom on average, and a compound carries its elements' errors in proportion.", "The states at the Fermi level are averaged over about 0.1 eV.", "A label such as Ti1 counts that element's sites, in the structure's order.", "The formation energy is relative to ω-Ti (lower in r²SCAN than its usual form), fcc Rh and fcc Al.", "Our list of phases has no other structure of this formula, so none was compared."], "structure": {"cell": {"a": 7.374, "b": 4.367, "c": 9.447, "beta": 110.86}, "sites": [["Ti", "2e", 0.0222, 0.25, 0.3795], ["Ti", "2e", 0.2971, 0.25, 0.9874], ["Ti", "2e", 0.869, 0.25, 0.7975], ["Rh", "2e", 0.1712, 0.25, 0.673], ["Rh", "2e", 0.342, 0.25, 0.3009], ["Rh", "2e", 0.573, 0.25, 0.8643], ["Rh", "2e", 0.6506, 0.25, 0.1756], ["Rh", "2e", 0.7526, 0.25, 0.5036], ["Rh", "2e", 0.9563, 0.25, 0.0835], ["Al", "2e", 0.4547, 0.25, 0.5839]], "relaxed_in": "r²SCAN", "before_relaxation": {"source": "a calculated one from the Alexandria database", "space_group": "P2_1/m", "cell": {"a": 7.427, "b": 4.401, "c": 9.529, "beta": 111.03}, "sites": [["Ti", "2e", 0.0215, 0.25, 0.3784], ["Ti", "2e", 0.2952, 0.25, 0.9862], ["Ti", "2e", 0.8703, 0.25, 0.7966], ["Rh", "2e", 0.1716, 0.25, 0.6723], ["Rh", "2e", 0.3416, 0.25, 0.3004], ["Rh", "2e", 0.5734, 0.25, 0.8642], ["Rh", "2e", 0.6513, 0.25, 0.1753], ["Rh", "2e", 0.7525, 0.25, 0.5031], ["Rh", "2e", 0.956, 0.25, 0.0826], ["Al", "2e", 0.4552, 0.25, 0.5838]]}}, "values": {"formation_energy_eV_per_atom": -0.846, "energy_above_hull_meV_per_atom": 68, "cohesive_energy_eV_per_atom": 5.88, "band_gap_eV": 0.0, "states_at_fermi_level_per_eV_per_atom": 0.55, "unenhanced_sommerfeld_coefficient_mJ_per_K2_per_mol_of_atoms": 1.29, "density_g_per_cm3": 9.21, "volume_Å3_per_atom": 14.21, "magnetic_order": "none", "dimensions_of_bonding": 3, "is_polar": false, "nearest_neighbours_Å": {"Rh–Al": 2.48, "Ti–Rh": 2.48}, "neighbours": {"Ti1": "9 Rh at 2.56 to 2.73 Å, 4 Ti (2 at 3.03 and 2 at 3.25 Å) and 1 Al at 3.08 Å", "Ti2": "11 Rh at 2.58 to 2.96 Å and 1 Ti at 3.03 Å [anticuboctahedron]", "Ti3": "8 Rh at 2.48 to 2.87 Å, 1 Al at 3.00 Å and 3 Ti at 3.03 Å [distorted anticuboctahedron]", "Rh1": "1 Al at 2.52 Å, 5 Ti at 2.56 to 2.87 Å and 6 Rh at 2.68 to 2.93 Å [distorted anticuboctahedron]", "Rh2 and Rh5": "3 Al at 2.50 to 2.65 Å, 4 Ti at 2.60 to 2.86 Å and 7 Rh at 2.85 to 3.10 Å", "Rh3": "1 Al at 2.48 Å, 4 Ti (1 at 2.48, 2 at 2.59 and 1 at 2.68 Å) and 7 Rh at 2.68 to 2.88 Å [anticuboctahedron]", "Rh4": "4 Ti (1 at 2.58, 1 at 2.73 and 2 at 2.78 Å) and 8 Rh at 2.68 to 2.92 Å [anticuboctahedron]", "Rh6": "7 Ti at 2.54 to 2.96 Å and 5 Rh (1 at 2.69, 2 at 2.85 and 2 at 2.90 Å) [anticuboctahedron]", "Al": "8 Rh at 2.48 to 2.65 Å, 2 Al at 2.91 Å and 2 Ti at 3.00 and 3.08 Å"}, "lowest_mixture_of_other_formulas": [{"formula": "Ti3Rh5", "space_group": "Pbam", "share_of_atoms": 0.4, "formation_energy_eV_per_atom": -0.838, "structure_is_from": "the Materials Project"}, {"formula": "Ti2Rh5Al", "space_group": "Pbam", "share_of_atoms": 0.4, "formation_energy_eV_per_atom": -0.909, "structure_is_from": "Alexandria"}, {"formula": "Rh2TiAl", "space_group": "I4/mmm", "share_of_atoms": 0.2, "formation_energy_eV_per_atom": -1.077, "structure_is_from": "OQMD"}], "energy_above_that_mixture_meV_per_atom": 68}, "notes_on_the_results": {"notes": ["No lower state came from starting with parallel or opposed spins."]}, "run_times": {"relaxation_and_ground_state": ["The learned potential PET-MAD, first guess at the structure, which DFT may not use (20 atoms): 13 s on 4 vCPUs (AMD EPYC).", "r²SCAN single point (20 atoms, 36 k-points, spin-polarised): 43 s on 4 vCPUs (Intel Xeon).", "r²SCAN single point, 12 runs: from 7 s (20 atoms, 120 k-points, light settings) to 1.9 min (40 atoms, 60 k-points, spin-polarised, light settings) on 16 vCPUs (Intel Xeon), summing to 8.0 min.", "r²SCAN relaxation (20 atoms, 140 k-points, 5 steps): 30 s on 16 vCPUs (Intel Xeon).", "r²SCAN single point with band energies (20 atoms, 144 k-points, bands at 234 k-points): 50 s on 16 vCPUs (Intel Xeon).", "Together these used 2.6 vCPU-hours."]}}